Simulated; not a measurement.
{"formula": "CaInAlF6", "space_group": "P312", "property": "band gap", "method": {"name": "HSE06, without phonons or spin–orbit coupling, but for the values that name the coupling", "program": "dft", "known_error": "In our tests on ten ionic halides to which it gave 4 to 6 eV, HSE06 was 1.1 to 2.6 eV narrower than the measured band gap."}, "notes": ["HSE06's band edges were sought on its k-mesh, at points where the ground state's bands lie at or near their edges, and where its own levels pointed to a narrower gap. So a place that symmetry doesn't fix is usually taken from those bands, and is only rough.", "Coordinates of k are in the reciprocal axes of the conventional cell."], "structure": {"cell": {"a": 5.573, "c": 5.645}, "sites": [["Ca", "1a", 0, 0, 0], ["In", "1d", "1/3", "2/3", 0.5], ["Al", "1e", "2/3", "1/3", 0], ["F", "6l", 0.3904, 0.0725, 0.8172]], "relaxed_in": "r²SCAN", "starting_structure": "a calculated one from the Alexandria database"}, "values": {"band_gap_eV": 5.11, "gap_type": "indirect", "valence_top_at": "near k = (0.33, 0.33, 0.2)", "conduction_bottom_at": "M", "least_direct_gap_eV": 5.26, "least_direct_gap_at": "M", "band_gap_with_spin_orbit_eV": 5.08}, "ground_state": {"method": "r²SCAN", "program": "dft", "energy_above_hull_meV_per_atom": 85, "band_gap_eV": 4.39, "magnetic_order": "none"}, "notes_on_the_results": {"notes": ["The gap with spin–orbit coupling is HSE06's, less the 0.03 eV that the coupling takes from the gap in r²SCAN on this structure."]}, "run_times": {"this_property": ["HSE06 single point with band energies (9 atoms, 4×4×4 k-mesh, bands at 1 k-point): 23 s on 16 vCPUs (AMD EPYC).", "r²SCAN+SOC single point with band energies (9 atoms, 4×4×4 k-mesh, with a search for the band edges over many further k-points): 13 s on 16 vCPUs (AMD EPYC).", "Together these used 9.6 vCPU-minutes.", "Of these, the runs added for a study of the band edges with spin–orbit coupling (methods run: r²SCAN+SOC) used 3.5 vCPU-minutes.", "A calculation may also rest on runs that weren't added for it."]}}